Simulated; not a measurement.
{"formula": "FrCuPuSe3", "space_group": "Cmcm", "property": "altermagnetism and spin splitting", "method": {"name": "r²SCAN+rVV10", "program": "dft", "known_error": "Its classing of a given order agreed with a second analysis for all 137 antiferromagnets in our tests, so it is as sure as the calculated order and structure."}, "notes": ["These values belong to the calculated collinear order, which may well not be the real one, and another order would have others.", "The values leave out spin–orbit coupling.", "The remaining notes are on the crystal's structure and ground state.", "Nearly all the compounds of Fr from which the hull is built are copies of like elements' compounds, so a missing competing phase is likelier than usual.", "A partly filled 5f shell has several states in r²SCAN, and a calculation can end in one that is up to 0.1 eV per atom above the lowest, with another gap and another ranking of the magnetic orders.", "The moments on plutonium are the spins alone, without the orbital moment, which opposes the spin and is usually as large or larger. The real moments on plutonium, and their order, may be quite different, or they may vanish. With five 5f electrons plutonium's real moment is about 1 μB at most, and with six it is zero, so a larger spin here doesn't mean a larger real moment.", "r²SCAN puts the filled 5f levels of plutonium too high and the empty ones too low, so the real gap may be much wider than r²SCAN's.", "r²SCAN+rVV10 can choose the wrong magnetic order, or give one to a crystal that really has none."], "caution": "The crystal's structure or ground state is in some doubt; see the notes after the results.", "values": {"is_altermagnet": false, "largest_spin_moment_within_a_sphere_μB": 4.28, "best_other_order_less_best_altermagnet_meV_per_magnetic_atom": -28}, "structure": {"cell": {"a": 4.148, "b": 15.961, "c": 10.701}, "sites": [["Fr", "4c", 0, 0.2584, 0.25], ["Cu", "4c", 0, 0.5349, 0.25], ["Pu", "4a", 0, 0, 0], ["Se", "4c", 0, 0.9469, 0.25], ["Se", "8f", 0, 0.3857, 0.5581]], "relaxed_in": "r²SCAN+rVV10", "starting_structure": "a guess, made by putting other elements into another crystal's structure, with its cell estimated from like compounds, by learned potentials and a fit to DFT's volumes"}, "ground_state": {"method": "r²SCAN+rVV10", "program": "dft", "energy_above_hull_meV_per_atom": 0, "magnetic_order": "antiferromagnetic", "kind_of_order_is_decided_in_this_method": false}, "notes_on_the_results": {"notes": ["In the calculated order, spins are parallel out to 6.77 Å, and opposed in all of the Pu–Pu pairs at 8.25 Å and in none at 8.30 Å. The real crystal's pattern can be another.", "It isn't an altermagnet, since a translation takes one spin's atoms to the other's, which makes the two spins' bands the same at every k-point. Of the orders that were searched, the best altermagnet lies 28 meV per Pu higher. That compares the best order of each sort on the structure and k-points of the search's rougher runs, and so leaves out what each gains by relaxing.", "The remaining notes are on the crystal's structure and ground state.", "The magnetic order is undecided, since the lowest states are too close to rank with confidence.", "The ground state's band edges weren't searched for again with spin–orbit coupling, so its gap with that may be too wide."]}}